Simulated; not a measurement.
{"title": "A matched pair for the selective deposition of Mo: MoCl₅, with IiPr as the inhibitor, on Mo(110) and on SiO₂", "precursor": "MoCl₅ [molybdenum pentachloride]", "inhibitor": "IiPr [1,3-diisopropylimidazol-2-ylidene]", "series": ["Selective deposition: MoCl₅ [molybdenum pentachloride], after each inhibitor, on two surfaces. The first is bare Mo(110), and the second is amorphous SiO₂ with 4.1 OH per nm²"], "method": "Plane-wave PAW DFT, on periodic slabs. Learned potentials quenched any glass and proposed the poses and paths, and r²SCAN+rVV10 refined the lowest, so it gives the structures, bond lengths and charges. The other functionals' energies are single points on those structures, with hybrids only where the slab has a gap. A lower pose or path may exist, and only a few sorts of first reaction were searched. On a layer those were up to three sorts at what is left of the surface, and one attack on the inhibitor.", "known_errors": "Such calculations failed our test of whether they predict a measured selectivity. A kinetic rule, which we fixed beforehand, turned their energies into a call of growth on one surface, on the other, or with no selectivity. It was right for 22 of 50 published cases (44%), where always saying “no selectivity” is right for 25. Of the 25 selective cases it got 6 and had 3 backwards, and it called 9 of the other 25 selective. Where all the functionals agreed it was right for 19 of 38. On 24 further cases it got 11, as does that same guess. This tests the slabs, the energies and that rule together, and says nothing of any one energy's accuracy. The simpler comparisons of rates that are given here weren't tested themselves, and neither they nor the methods' agreement should be read as a forecast of whether or where a film grows. Each surface is one small, ideal patch, which is taken to stay as it is. A rate is that of the most reactive site that was found, however scarce, so a face with few such sites can seem as reactive as one with many. Steps, grain boundaries, dirt, later reactions, the precursor's decomposition in the gas and the growth of nuclei are left out, so a ratio of first steps' rates isn't a film's selectivity. This method's transition states missed our check against measurements: r²SCAN+rVV10 put 18 of 19, mostly of small molecules on silicon and metals, lower against the gas than experiments do, and was off by 0.38 eV on average (76% of their mean size, or 3.7 decades in a rate at 250 °C), and rev-vdW-DF2 by 0.30 eV (59%). A second check judged r²SCAN+rVV10's mean errors by pass marks that we fixed beforehand. Its measurements are mostly of small molecules, and its desorptions mostly of weakly bound ones, near 200 K. The 55 free-energy barriers to desorption from metals were 22% off, mostly too high, which passes, but is no better than guessing one value for all (rev-vdW-DF2 was 30% off, mostly too low, and misses). Without Au and Ag r²SCAN+rVV10's error is 32%, which would miss. The 31 on bare oxides and graphite were 18% off, which passes (rev-vdW-DF2 was 29% off, and misses). The 20 prefactors of desorption were 1.5 decades off, mostly too high, which only just passes, but is no better than guessing one value for all. The 16 free-energy barriers to a first reaction on metals were 26% off, mostly too low, which misses (rev-vdW-DF2 was 26% off, mostly too low, and misses). The 14 free-energy barriers to a layer's decomposition on metals were 51% off, mostly too high, which misses, and is no better than guessing one value for all (rev-vdW-DF2 was 50% off, and misses). The worst was four times too high, in a perfect layer that left its fragments no free site, and 3 more layers gave no value. The 10 chances that a precursor reacts at a collision were 4.2 decades off, too high in 8, which misses, and is no better than guessing one value for all (rev-vdW-DF2 was 4.0 decades off, too high in 8, and misses). About half of those references are our estimates from the dose that saturates a face, whereas the calculation is for its best site. The 12 chances that H₂ or CH₄ reacts at a collision with a metal were 1.6 decades off, too high in 12, which passes (rev-vdW-DF2 was 1.0 decades off, too high in 10, and passes). The 43 full layers' densities were 27% off, which misses. On metals the outcome was right for 42 of 43 molecules that react on heating, and 18 of 27 that leave whole, which misses. Another 5 of its slowest cases hadn't ended. No rate was checked for a precursor of Mo, Ru or Hf, on a native oxide, or for any precursor on a layer. The SiO₂ slab isn't in its lowest form. The values here count from the slab as it was prepared, unless they say otherwise.", "definitions": "Energies are electronic ones, in eV, with no zero-point term. A binding energy, a top and a reaction energy count from the surface and the molecule apart, and are negative where they lie lower. A reaction's top is its highest saddle, or what stands in for one, and its products may lie higher still. Its barrier is that top above the whole molecule's bound state, as it's given. No barrier was searched between that state and the gas or a path's start, so the desorption barrier is taken as the binding's size. A reaction's values are those of the site where its path was followed, and its product may lie lower at another. A table of the fastest reaction's rates takes each method's own fastest at each temperature. But on a layer each reaction's way in from the gas was followed too, and gives the top where it's the harder step. A star marks what is bound to the surface, and ·H a molecule or ligand that has taken up a hydrogen.", "rates": {"about": "Rates are by transition-state theory, from each named method's energies on r²SCAN+rVV10's structures, with a value for each temperature. The spread is the range of the methods' logarithms. rev-vdW-DF2 and optB88-vdW are close kin, so their agreement shows little. Gases are ideal, with their translation, rigid rotation, symmetry number and spin. Calculated vibrations are r²SCAN+rVV10's harmonic ones, of the whole molecule and of the surface's light atoms that it engages. A small imaginary one counts as real, and any under 50 cm⁻¹ is raised to that. Vibrations from the clean face are r²SCAN+rVV10's harmonic ones for the same sort of state without the inhibitor, so they leave out any entropy that crowding takes. Estimated vibrations come from a rule of ours, which turns a gas's rigid motions into soft vibrations and is fitted to calculated ones, so their prefactors are only typical ones. On 919 calculated states, most of them outside that fit, it misses the free energy's thermal part by 12% on average (about 13-fold in a rate at 280 °C), and by far more with bulky ligands, so it's shifted to match a like calculated state where there is one. Every site is taken to cover 0.2 nm², to match the calculated one, to ignore its neighbours and to trap each molecule that strikes it while it's empty. Desorption follows from that by detailed balance. “At once” marks a constant over kT/h, about 10¹³ s⁻¹, where this theory fails and no spread is given. A reaction's rate is how fast an unreacted site is converted for good, if that were its only reaction. A product can fall back until its by-product leaves, or until a further step uses it up, which is assumed to take a second. Only the time that a site spends unreacted is counted, so a rate can exceed that step's. A reaction with no barrier, whose product lies below the bound molecule, is taken straight from the gas, with no wait as that molecule, so its rate is an upper limit. An H atom that splits off an arriving molecule on a metal is assumed not to return. The rate includes the wait for a molecule, so it can't exceed the collisions, and methods that all reach that limit may still differ on the barrier. Tunnelling, other conformers and a weakly bound molecule's free gliding are left out, so the spread isn't the whole error. These are single steps on an ideal face, and not rates of growth.", "celsius": [250, 400, 550], "pressures_Pa": {"precursor": 10, "inhibitor": 100}}, "surfaces": {"Mo(110)": {"is": "bare Mo(110)", "work_function_eV": {"r²SCAN+rVV10": 4.74}}, "SiO₂": {"is": "amorphous SiO₂ with 4.1 OH per nm²", "note": "This is one patch of 1.5 nm² of one glass, whose sites differ from each other and from other patches'. It has strained small rings, and hollows about 5 Å deep.", "slab's_band_edges_from_the_vacuum_eV": {"r²SCAN+rVV10": {"highest_filled": -8.15, "lowest_empty": -1.93}, "HSE06-D3(BJ)": {"highest_filled": -9.09, "lowest_empty": -1.75}}}}, "precursor_on_the_clean_surfaces": {"Mo(110)": {"cell": "1.12 nm², 64 atoms before the gas, 3×3 k-points and 510 eV", "doubts": ["Some of these results are doubtful; see the notes after them."], "whole_molecule": {"held_by": "4 bonds between its Mo and the face's Mo and 8 bonds between its Cl and the face's Mo", "shortest_distances_Å": {"its Mo to the face's Mo": 2.58, "its Cl to the face's Mo": 2.41}, "its_most_stretched_bond": "Mo–Cl, by 16%", "bader_charge_of_the_bound_molecule_e": -1.8, "binding_energy_eV": {"r²SCAN+rVV10": -6.78, "rev-vdW-DF2": -6.31, "optB88-vdW": -6.23, "spread": "0.55 eV (8%)"}, "vibrations": "calculated", "desorption": {"log10_prefactor_per_second_at_400_C": 17.4, "log10_rate_constant_per_second": {"r²SCAN+rVV10": [-46.6, -32.3, -23.3], "rev-vdW-DF2": [-42.0, -28.8, -20.4], "optB88-vdW": [-41.3, -28.2, -19.9], "spread": [5.3, 4.1, 3.4]}}}, "fastest_reaction_by_r²SCAN+rVV10_at_400_C": {"equation": "MoCl₅ → MoCl₄* + Cl*", "doubts": ["Some of these results are doubtful; see the notes after them."], "sort": "scission of its Mo–Cl bond", "bader_charge_of_the_gas's_atoms_at_its_end_e": -2.19, "reaction_energy_eV": {"r²SCAN+rVV10": -7.56, "rev-vdW-DF2": -6.98, "optB88-vdW": -6.85, "spread": "0.71 eV (9%)"}, "vibrations": "calculated", "notes_on_the_results": {"doubts": ["No barrier was found on the path to its product, so its rate is an upper limit."]}}, "notes_on_the_results": {"doubts": ["The search for poses also met a reacted state (MoCl₅ → MoCl₃* + Cl* + Cl*) at about -7.7 eV in r²SCAN+rVV10, below the bound molecule and every product on the surface that is given. No path to it is given, so the molecule may be held more firmly than these values and rates suggest."]}}, "SiO₂": {"cell": "1.45 nm², 101 atoms before the gas, 1×1 k-points and 540 eV", "whole_molecule": {"held_by": "1 bond between its Mo and the face's O and 1 hydrogen bond between its Cl and the face's H", "shortest_distances_Å": {"its Mo to the face's O": 2.28, "its Cl to the face's H": 2.11}, "bader_charge_of_the_bound_molecule_e": -0.04, "binding_energy_eV": {"r²SCAN+rVV10": -1.08, "rev-vdW-DF2": -0.9, "optB88-vdW": -1.18, "HSE06-D3(BJ)": -1.15, "spread": "0.28 eV (26%)"}, "vibrations": "calculated", "desorption": {"log10_prefactor_per_second_at_400_C": 17.6, "log10_rate_constant_per_second": {"r²SCAN+rVV10": [8.3, 10.4, 11.7], "rev-vdW-DF2": [10.0, 11.7, 12.8], "optB88-vdW": [7.4, 9.7, 11.1], "HSE06-D3(BJ)": [7.6, 9.9, 11.3], "spread": [2.6, 2.0, 1.7]}}}, "fastest_reaction_by_r²SCAN+rVV10_at_400_C": {"equation": "O–H* + MoCl₅ → O–MoCl₄* + HCl", "doubts": ["Some of these results are doubtful; see the notes after them."], "sort": "exchange of its Cl with the face's O–H", "lengths_at_its_top_Å": {"O–H, parting": 1.83, "H–Cl, forming": 1.31, "Mo–O, forming": 1.96}, "reaction_energy_with_the_by_product_in_the_gas_eV": {"r²SCAN+rVV10": -0.2, "rev-vdW-DF2": -0.15, "optB88-vdW": -0.4, "HSE06-D3(BJ)": -0.35, "spread": "0.25 eV (125%)"}, "the_same_with_the_product_settled_to_a_lower_form_which_the_rates_do_not_use_eV": {"r²SCAN+rVV10": -0.67, "rev-vdW-DF2": -0.5, "optB88-vdW": -0.65, "HSE06-D3(BJ)": -0.72, "spread": "0.22 eV (33%)"}, "desorption_barrier_of_the_by_product_eV": {"r²SCAN+rVV10": 0.34, "rev-vdW-DF2": 0.31, "optB88-vdW": 0.4, "HSE06-D3(BJ)": 0.37, "spread": "0.09 eV (26%)"}, "vibrations": "calculated", "log10_prefactor_per_second_at_400_C": 13.3, "notes_on_the_results": {"doubts": ["Another proposed path, which might be lower, came to nothing in DFT."]}}, "other_reactions": [{"equation": "MoCl₅ → MoCl₄* + Cl*", "no_result": "DFT followed it, but its top, its product or its rate was unsound, so its values are left out. As calculated it wasn't clearly faster than those that are given, though it might be."}]}}, "inhibitor_on_the_clean_surfaces": {"Mo(110)": {"cell": "1.12 nm², 64 atoms before the gas, 3×3 k-points and 510 eV", "whole_molecule": {"held_by": "7 bonds between its C and the face's Mo and 2 bonds between its N and the face's Mo", "shortest_distances_Å": {"its C to the face's Mo": 2.13, "its N to the face's Mo": 2.11}, "its_most_stretched_bond": "C–N, by 8%", "bader_charge_of_the_bound_molecule_e": -1.19, "binding_energy_eV": {"r²SCAN+rVV10": -3.86, "rev-vdW-DF2": -3.52, "optB88-vdW": -3.43, "spread": "0.43 eV (11%)"}, "vibrations": "calculated", "desorption": {"log10_prefactor_per_second_at_400_C": 19.1, "log10_rate_constant_per_second": {"r²SCAN+rVV10": [-18.0, -9.7, -4.5], "rev-vdW-DF2": [-14.7, -7.1, -2.4], "optB88-vdW": [-13.8, -6.4, -1.8], "spread": [4.2, 3.3, 2.7]}}}, "fastest_reaction_by_r²SCAN+rVV10_at_400_C": {"equation": "IiPr → C₉H₁₅N₂* + H*, by C–H scission", "doubts": ["Some of these results are doubtful; see the notes after them."], "sort": "scission of one of its C–H bonds", "lengths_at_its_top_Å": {"C–H, parting": 1.51}, "bader_charge_of_the_gas's_atoms_at_its_end_e": -2.02, "reaction_energy_eV": {"r²SCAN+rVV10": -4.29, "rev-vdW-DF2": -3.87, "optB88-vdW": -3.69, "spread": "0.60 eV (14%)"}, "vibrations": "calculated", "log10_prefactor_per_second_at_400_C": 12.4, "notes_on_the_results": {"doubts": ["By r²SCAN+rVV10 at 400 °C its H could return within a second, so its rate holds only if that H is carried off.", "Its reaction energy is that of a lower form of the product, to which no way was calculated."]}}}, "SiO₂": {"cell": "1.45 nm², 101 atoms before the gas, 1×1 k-points and 540 eV", "whole_molecule": {"held_by": "1 bond between its C and the face's Si", "shortest_distances_Å": {"its C to the face's Si": 1.94}, "bader_charge_of_the_bound_molecule_e": 0.11, "binding_energy_eV": {"r²SCAN+rVV10": -1.64, "rev-vdW-DF2": -1.61, "optB88-vdW": -1.89, "HSE06-D3(BJ)": -1.73, "ωB97M-V": -1.66, "spread": "0.28 eV (17%)"}, "vibrations": "calculated", "desorption": {"log10_prefactor_per_second_at_400_C": 18.1, "log10_rate_constant_per_second": {"r²SCAN+rVV10": [3.9, 7.1, 9.1], "rev-vdW-DF2": [4.2, 7.4, 9.3], "optB88-vdW": [1.5, 5.2, 7.6], "HSE06-D3(BJ)": [3.1, 6.5, 8.6], "ωB97M-V": [3.8, 7.0, 9.0], "spread": [2.7, 2.2, 1.7]}}}, "fastest_reaction_by_r²SCAN+rVV10_at_400_C": {"equation": "O–H* + IiPr → O* and (IiPr·H)*", "doubts": ["Some of these results are doubtful; see the notes after them."], "sort": "protonation of its carbene by the face's O–H", "bader_charge_of_the_gas's_atoms_at_its_end_e": 0.7, "reaction_energy_eV": {"r²SCAN+rVV10": -2.43, "rev-vdW-DF2": -2.38, "optB88-vdW": -2.75, "HSE06-D3(BJ)": -2.48, "ωB97M-V": -2.36, "spread": "0.39 eV (16%)"}, "vibrations": "calculated", "notes_on_the_results": {"doubts": ["No barrier was found on the path to its product. By r²SCAN+rVV10 at 400 °C its product mostly falls back, so its rate rests on the assumed further step, and would be higher if that is quicker."]}}}}, "inhibitor_layers": {"Mo(110)": {"form": "a layer of C₉H₁₅N₂ from IiPr, held by C–Mo and N–Mo bonds (IiPr → C₉H₁₅N₂* + ½ H₂)", "doubts": ["Some of these results are doubtful; see the notes after them."], "molecules_in_the_cell": 3, "molecules_per_nm2": 2.0, "height_Å": 5.3, "bonds_to_the_face": {"C–Mo": {"for_each_molecule": 8.7, "mean_Å": 2.4}, "N–Mo": {"for_each_molecule": 2.0, "mean_Å": 2.11}}, "share_of_the_face_hidden_from_above": 0.93, "widest_opening_from_above_Å": 1.4, "widest_opening_with_one_missing_Å": 5.8, "energy_of_adding_the_first_eV": {"r²SCAN+rVV10": -3.7, "rev-vdW-DF2": -3.42, "optB88-vdW": -3.27, "spread": "0.43 eV (12%)"}, "notes_on_the_results": {"doubts": ["The program warned of the cell with 4 molecules (density in vacuum)."]}}, "SiO₂": {"form": "a layer of C₉H₁₇N₂ from IiPr, in place of some of the face's H (IiPr + H* → C₉H₁₇N₂*)", "doubts": ["Some of these results are doubtful; see the notes after them."], "molecules_in_the_cell": 1, "molecules_per_nm2": 0.7, "height_Å": 3.5, "share_of_the_face_hidden_from_above": 0.36, "widest_opening_from_above_Å": 8.3, "face's_protons_left_in_the_cell": {"O–H": 5}, "energy_of_adding_the_first_eV": {"r²SCAN+rVV10": -2.48, "rev-vdW-DF2": -2.45, "optB88-vdW": -2.82, "HSE06-D3(BJ)": -2.54, "ωB97M-V": -2.44, "spread": "0.38 eV (15%)"}, "notes_on_the_results": {"doubts": ["The layer that we call full hides 36% of the face, not counting the face's own groups, and has an opening 8.3 Å wide. One more molecule can be added, and only our criterion on its energy stops the layer there."]}}}, "precursor_on_a_full_layer": {"Mo(110)": {"cell": "1.54 nm², with 166 atoms in the slab and its layer, 2×2 k-points and a cutoff of 510 eV", "doubts": ["Some of these results are doubtful; see the notes after them."], "not_searched": ["No further reaction was searched, since in the learned potential the precursor reacts freely with the face itself."], "whole_molecule": {"held_by": "the charge that it has traded with the surface, with no bond or hydrogen bond, going by distances", "shortest_distances_Å": {"its Cl to an inhibitor's H": 2.53}, "height_of_its_Mo_above_the_undisturbed_layer's_highest_heavy_atom_Å": 1.6, "bader_charge_of_the_bound_molecule_e": -0.9, "binding_energy_eV": {"r²SCAN+rVV10": -2.66, "rev-vdW-DF2": -2.16, "optB88-vdW": -2.43, "spread": "0.50 eV (19%)"}, "vibrations": "estimated", "desorption": {"log10_prefactor_per_second_at_400_C": 16.8, "log10_rate_constant_per_second": {"r²SCAN+rVV10": [-7.4, -2.0, 1.5], "rev-vdW-DF2": [-2.6, 1.8, 4.5], "optB88-vdW": [-5.2, -0.3, 2.8], "spread": [4.8, 3.8, 3.0]}}}, "note_on_the_rates": "They take the molecule to wait as the bound ion, whose coverage isn't known. An empty site's rate, which is an upper limit, has a log10 of 4.1 at 400 °C in r²SCAN+rVV10.", "notes_on_the_results": {"doubts": ["The bound precursor is partly or wholly an ion, with no bond to the face or the layer. Such ions repel, so this binding holds only for about one to a cell, and doesn't show that they would fill the sites. No hybrid checked that transfer of charge, which semilocal functionals tend to overstate.", "The search met a form of the layer that lies 0.50 eV below the one that it was given, and its energies count from that."]}}, "SiO₂": {"note": "These take the layer as given, though r²SCAN+rVV10 doesn't show it to stay at 400 or 550 °C.", "cell": "1.45 nm², with 128 atoms in the slab and its layer, 1×1 k-points and a cutoff of 540 eV", "doubts": ["Some of these results are doubtful; see the notes after them."], "not_searched": ["No attack on the inhibitor was searched, since none of the usual sorts suits it and this precursor.", "The clean face's reaction MoCl₅ → MoCl₄* + Cl* wasn't searched here."], "whole_molecule": {"held_by": "bonding of its Mo to the face's O and hydrogen bonding of its Cl to the face's H", "shortest_distances_Å": {"its Cl to the face's H": 2.1, "its Mo to the face's O": 1.87}, "height_of_its_Mo_above_the_undisturbed_layer's_highest_heavy_atom_Å": -0.4, "bader_charge_of_the_bound_molecule_e": -0.34, "binding_energy_eV": {"r²SCAN+rVV10": -2.3, "rev-vdW-DF2": -1.94, "optB88-vdW": -2.21, "HSE06-D3(BJ)": -2.32, "spread": "0.38 eV (17%)"}, "vibrations": "estimated", "desorption": {"log10_prefactor_per_second_at_400_C": 19.0, "log10_rate_constant_per_second": {"r²SCAN+rVV10": [-3.5, 1.5, 4.7], "rev-vdW-DF2": [0.0, 4.2, 6.9], "optB88-vdW": [-2.7, 2.2, 5.2], "HSE06-D3(BJ)": [-3.7, 1.4, 4.6], "spread": [3.7, 2.8, 2.3]}}}, "fastest_reaction_by_r²SCAN+rVV10_at_400_C": {"equation": "O–H* + MoCl₅ → O–MoCl₄* + HCl", "doubts": ["Some of these results are doubtful; see the notes after them."], "sort": "exchange of its Cl with the face's O–H", "lengths_at_its_top_Å": {"O–H, parting": 1.15, "H–Cl, forming": 1.6, "Mo–O, forming": 2.09}, "reaction_energy_with_the_by_product_in_the_gas_eV": {"r²SCAN+rVV10": -0.8, "rev-vdW-DF2": -0.61, "optB88-vdW": -0.81, "HSE06-D3(BJ)": -0.86, "spread": "0.25 eV (31%)"}, "desorption_barrier_of_the_by_product_eV": {"r²SCAN+rVV10": 0.58, "rev-vdW-DF2": 0.55, "optB88-vdW": 0.62, "HSE06-D3(BJ)": 0.58, "spread": "0.07 eV (12%)"}, "vibrations": "calculated and from the clean face and estimated", "log10_prefactor_per_second_at_400_C": 13.2, "notes_on_the_results": {"doubts": ["Its saddle wasn't followed down to the reactants and the products."]}}, "notes_on_the_results": {"doubts": ["A proton of the surface has already moved in the bound state, from which no path was searched, so a barrier from it is an upper limit, and a rate that waits on it a lower one.", "Other bonds changed too, or an inhibitor was pushed up, and the energies include that."]}}}, "precursor_on_a_layer_with_one_molecule_missing": {"SiO₂": "The cell holds one molecule, so this is the clean surface."}, "comparison": {"about": "These are calculated steps on ideal slabs, and no forecast of whether or where a film grows, even where the methods agree. A rule that we built on such steps called 22 of 50 published cases of selective deposition rightly (44%), where always saying “no selectivity” gets 25. What follows comes from the same states as the rates above. The precursor's uptake is how often an empty site gains it for at least a second. Where the bound molecule stays that long, every collision is assumed to count, less any that a calculated saddle before that state turns back. Otherwise it's the collisions times the chance of its likeliest reaction that leaves its central atom there. It has a range where a product can fall back or carry that atom off, or where the whole molecule, if it ignored its neighbours, would fill most sites but leaves within a second, as the further step that uses that state up takes a second or no time. Where r²SCAN+rVV10 has a by-product leave within that second, its calculated exit is the further step, and gives no range. By our own criterion the inhibitor stays where a lone molecule takes the layer's form within 100 s at 100 Pa, and then can't return to the gas within a second. A form that loses an H to a metal, or an acidic one to a bare metallic nitride's N or a metal's adsorbed O (whose hop to the metal is assumed), stays instead unless it's over 0.2 eV uphill in free energy, with that H adsorbed or gone as H₂ at 0.1 Pa, and always where we lack the H's energy. The layer is then taken to be complete, unless heat removes one of its molecules, or takes one over the top of a scission on a metal (other than a β hydrogen's), within a second, which may only thin it, and the precursor then has no rate. Nor has it where a form that wouldn't last crosses such a top, or loses one of two fragments other than H, sooner than it returns to the gas. Otherwise, where no form stays the surface is taken to be clean, though a few molecules may still break there, and where only another form does, whose layer wasn't calculated, the precursor has no rate. A layer is full by our own cut-off on what a further molecule gains, and a missing molecule's site is as it was before the inhibitor came. Further bonds, cross-links and reactions of a molecule's leftover ligands are left out, and only a few sorts of loss were searched. A form that has given off a by-product is assumed not to return, though on a hydroxylated oxide it might, by taking a neighbouring OH's proton.", "the_inhibitor's_fate": {"Mo(110)": {"note": "These leave out its decomposition, which has no calculated rate.", "r²SCAN+rVV10": ["stays unless it decomposes", "stays unless it decomposes", "stays unless it decomposes"], "rev-vdW-DF2": ["stays unless it decomposes", "stays unless it decomposes", "stays unless it decomposes"], "optB88-vdW": ["stays unless it decomposes", "stays unless it decomposes", "stays unless it decomposes"]}, "SiO₂": {"note": "These leave out its decomposition, which has no calculated rate.", "r²SCAN+rVV10": ["stays", "doesn't stay", "doesn't stay"], "rev-vdW-DF2": ["stays", "doesn't stay", "doesn't stay"], "optB88-vdW": ["stays", "stays", "doesn't stay"], "HSE06-D3(BJ)": ["stays", "doesn't stay", "doesn't stay"], "ωB97M-V": ["stays", "doesn't stay", "doesn't stay"]}}, "log10_of_the_precursor's_uptake_on_Mo(110)_over_that_on_SiO₂": {"without the inhibitor": {"r²SCAN+rVV10": [1.0, 1.8, 2.2], "rev-vdW-DF2": [2.0, 2.5, 2.8], "optB88-vdW": [0.0, 0.4, 1.0], "spread": [2.0, 2.1, 1.8]}}, "at_400_C": {"the inhibitor": "By r²SCAN+rVV10, on Mo(110) the inhibitor stays unless it decomposes, and on SiO₂ it doesn't stay. On Mo(110) no rate is given for the layer's loss by heat or H₂. By optB88-vdW, on SiO₂ it stays. The film's own surface is like Mo(110), so in this model further doses of the inhibitor would fare on the film as they do there.", "without the inhibitor": "By r²SCAN+rVV10, on Mo(110) the precursor binds by 6.8 eV and stays, and is assumed to be taken up at every collision, which is an upper limit, as any barrier on its way in is left out. On SiO₂ the precursor is taken up by reacting (O–H* + MoCl₅ → O–MoCl₄* + HCl), at about 10^2 s⁻¹. On SiO₂ that reaction may have an easier way than the one that is given, so the rate may be too low. Its calculated uptake is at least tenfold faster on Mo(110) by r²SCAN+rVV10 and rev-vdW-DF2, but within tenfold on the two by optB88-vdW. It's over 1 s⁻¹ on both by all 3 methods."}}, "run_times": {"about": "Measured hours of all the calculations that this pair draws on, most of which other records share. A card is a GPU.", "programs": ["dft", "dft", "PET-MAD-S 1.6.0", "simple-dftd3 1.7"], "r²SCAN+rVV10": {"core_hours": 1071.73}, "rev-vdW-DF2": {"core_hours": 99.32}, "optB88-vdW": {"core_hours": 76.46}, "HSE06-D3(BJ)": {"core_hours": 19.05, "card_hours": 0.07}, "ωB97M-V": {"core_hours": 23.85, "card_hours": 0.02}, "searches, and other runs": {"core_hours": 196.36, "card_hours": 0.12}}}